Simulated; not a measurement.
{"formula": "WMo2Se4S2", "space_group": "P3m1", "property": "Seebeck coefficient against doping and temperature", "of": {"carriers": "holes"}, "method": {"name": "Boltzmann equation at a constant relaxation time, on HSE06's bands with spin–orbit coupling, as our own script fitted them to its levels and r²SCAN's", "program": "The DFT code and BoltzTraP2 26.3.1", "known_error": "In our tests on 16 doped crystals with gaps under 1 eV in r²SCAN, it missed 66 measured coefficients by 20 μV/K in the median, and nine in ten by under 70. Our checks add no k-points between the lines that a note describes, so a value can occasionally be off by several times what they show, above all where many bands cross near an edge, as in a supercell."}, "notes": ["Each mass is that of one parabolic band with as many holes and the same conductivity or Seebeck coefficient.", "The values without an axis are for grains of all orientations side by side.", "While one sign of carrier conducts, the coefficient depends on how the relaxation time changes with energy, and not on its length. The second set of values has scattering in proportion to the density of states, which in doped crystals missed measurements by more, nearly always falling short, and sometimes had the wrong sign.", "The highest power factor is sought among the dopings of 10¹⁷ to 10²¹ per cm³ that give the coefficient the carriers' own sign, and leave the Fermi level within 0.5 eV of the gap.", "Doping only moves the Fermi level in the static crystal's bands, which is crude at 10²¹ per cm³. Phonon drag and polarons are left out, and whether the crystal can be so doped or so heated isn't calculated."], "caution": "Some of these results are doubtful; see the notes after them.", "structure": {"cell": {"a": 3.255, "c": 19.965}, "sites": [["W", "1a", 0, 0, 0], ["Mo", "1a", 0, 0, 0.3498], ["Mo", "1b", "1/3", "2/3", 0.6801], ["Se", "1a", 0, 0, 0.5962], ["Se", "1a", 0, 0, 0.7639], ["Se", "1b", "1/3", "2/3", 0.2659], ["Se", "1b", "1/3", "2/3", 0.4337], ["S", "1b", "1/3", "2/3", 0.0769], ["S", "1b", "1/3", "2/3", 0.9231]], "relaxed_in": "r²SCAN+rVV10", "starting_structure": "a calculated one from the Alexandria database"}, "values": {"net_doping_per_cm3": [1e+18, 1e+19, 1e+20, 1e+21], "seebeck_coefficient_microvolt_per_K": {"300 K": [505, 312, 152, 41], "600 K": [618, 421, 232, 82], "900 K": [648, 479, 286, 119]}, "seebeck_coefficient_with_scattering_by_density_of_states_microvolt_per_K": {"300 K": [424, 231, 84, 15], "600 K": [539, 343, 165, 34], "900 K": [519, 404, 216, 58]}, "seebeck_coefficient_by_axis_microvolt_per_K": {"a": {"300 K": [520, 327, 162, 39], "600 K": [625, 428, 236, 82], "900 K": [649, 482, 288, 121]}, "c": {"300 K": [438, 241, 66, 62], "600 K": [557, 362, 191, 79], "900 K": [640, 445, 260, null]}}, "conductivity_over_relaxation_time_1e18_per_ohm_m_s": {"300 K": [0.031, 0.3, 2.9, 25], "600 K": [0.028, 0.28, 2.7, 23], "900 K": [0.026, 0.26, 2.5, 22]}, "conductivity_over_relaxation_time_by_axis_1e18_per_ohm_m_s": {"a": {"300 K": [0.037, 0.37, 3.9, 33], "600 K": [0.037, 0.37, 3.7, 32], "900 K": [0.036, 0.35, 3.5, 31]}, "c": {"300 K": [0.017, 0.16, 0.91, 7.1], "600 K": [0.0088, 0.086, 0.69, 5.9], "900 K": [0.0066, 0.065, 0.6, 4.8]}}, "undoped_seebeck_coefficient_microvolt_per_K": {"600 K": -438, "900 K": -296}, "undoped_seebeck_coefficient_with_scattering_by_density_of_states_microvolt_per_K": {"600 K": -775, "900 K": -570}, "undoped_seebeck_coefficient_by_axis_microvolt_per_K": {"a": {"600 K": -487, "900 K": -323}, "c": {"600 K": 1117, "900 K": 664}}, "undoped_conductivity_over_relaxation_time_1e18_per_ohm_m_s": {"600 K": 0.00011, "900 K": 0.0076}, "undoped_conductivity_over_relaxation_time_by_axis_1e18_per_ohm_m_s": {"a": {"600 K": 0.00016, "900 K": 0.011}, "c": {"600 K": 1e-05, "900 K": 0.00061}}, "undoped_carriers_of_each_sign_per_cm3": {"600 K": 1200000000000000.0, "900 K": 8.4e+16}, "fermi_level_below_the_valence_band_top_eV": {"300 K": [-0.08, -0.02, 0.06, 0.26], "600 K": [-0.23, -0.11, 0.02, 0.25], "900 K": [-0.4, -0.22, -0.04, 0.23]}, "conductivity_mass_in_electron_masses": {"300 K": [0.92, 0.93, 0.98, 1.1], "600 K": [1.0, 1.0, 1.0, 1.2], "900 K": [1.1, 1.1, 1.1, 1.3]}, "seebeck_mass_in_electron_masses": {"300 K": [1.1, 1.1, 1.3, 1.4], "600 K": [1.3, 1.3, 1.4, 1.4], "900 K": [1.4, 1.4, 1.4, 1.5]}, "highest_power_factor_over_relaxation_time_1e10_W_per_m_K2_s": {"300 K": 7.0, "600 K": 18, "900 K": 32}, "doping_at_that_power_factor_per_cm3": {"300 K": 2e+20, "600 K": 4e+20, "900 K": 7e+20}, "seebeck_coefficient_at_that_power_factor_microvolt_per_K": {"300 K": 121, "600 K": 140, "900 K": 140}, "gap_of_these_bands_eV": 1.13}, "ground_state": {"method": "r²SCAN+rVV10", "program": "dft", "energy_above_hull_meV_per_atom": 21, "magnetic_order": "none"}, "notes_on_the_results": {"notes": ["The bands are r²SCAN's, corrected by a fit to HSE06's own levels at 35 k-points. Near the edges the fit misses a point that is left out of it by about 2 meV, on average.", "The bands have a gap of 1.13 eV, against a gap of 0.80 eV in r²SCAN with spin–orbit coupling.", "The sums count the calculated bands' states within 1.2 eV of the band edges, with BoltzTraP2's limit on the Fermi function's argument (fd._FD_XMAX) set to 60. For the second set, our script finds the mean squared velocity at each energy in bins of 0.005 meV, on up to eight randomly shifted k-meshes.", "BoltzTraP2 interpolated the bands from 295 k-points that symmetry leaves distinct, and misses further points near the edges by about 4 meV. The crystal's lattice planes lie up to 20.0 Å apart, so each k-point near a band edge was put on a line of 16 across the zone, at right angles to those planes. As a check, the sums were repeated with lines of half as many, and with a Fourier series that is smoother from one line to the next, each time with other random shifts. That changes the given tables of Seebeck coefficients and conductivities by 4% or less, with a coefficient's size taken as at least 86 μV/K and at most 500. Any that it changes by over 5%, or doesn't give, is null, as is an axis's coefficient wherever its conductivity is. So is any mass or power factor that rests on one, or itself changes by over 10%, or whose best doping isn't settled.", "The undoped crystal's own electrons and holes change the coefficient by 10 μV/K or more up to 10¹⁸ per cm³ at 900 K, and the second set's often at heavier doping and lower temperature too. Those values hang on the gap, and on giving electrons and holes the same relaxation time.", "The undoped values hang on the gap, and the coefficient above all on the assumption that electrons and holes have the same relaxation time. At 600 and 900 K they hold only for a perfect crystal, since a real one's defects can outnumber so few carriers. At 300 K so few carriers cross the gap that they aren't given.", "The remaining notes are on the crystal's structure and ground state.", "At its size, the gap in r²SCAN+rVV10 is typically 20 to 40% too narrow, by our tests, and can be under half the real one."]}, "run_times": {"this_property": ["r²SCAN single point, 2 runs (9 atoms): 11 s (98 k-points) and 17 s (288 k-points) on 4 vCPUs (AMD EPYC).", "r²SCAN single point with band energies, 2 runs (9 atoms, 144 k-points): 12 s (bands at 21 k-points) and 30 s (bands at 105 k-points) on 4 vCPUs (AMD EPYC).", "r²SCAN+SOC single point with band energies, 4 runs (9 atoms, 144 k-points): from 11 s (bands at 10 k-points) to 24 s (bands at 55 k-points) on 16 vCPUs, summing to 75 s.", "Gaussian-process model of a hybrid's correction to the bands, 3 runs: 1 to 2 s each on 4 vCPUs (Intel Xeon), summing to 4 s.", "HSE06+SOC single point with band energies, 2 runs (9 atoms, 25 k-points, light settings): 3.5 min (bands at 12 k-points) and 3.6 min (bands at 18 k-points) on 16 vCPUs (AMD EPYC).", "r²SCAN+SOC single point with band energies, 2 runs (9 atoms, 144 k-points, bands at 115 k-points): 2.0 to 2.2 min each on 16 vCPUs (Intel Xeon).", "BoltzTraP2, band interpolation and Boltzmann transport, 3 runs (9 atoms, 14 bands): from 26 s (155 irreducible k-points) to 59 s (295 irreducible k-points) on 4 vCPUs (AMD EPYC), summing to 2.3 min.", "Together these used 3.6 vCPU-hours."]}}